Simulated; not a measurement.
{"subject": "Diffusion of one S adatom on bare Ge(100), with buckled dimers (p(2×2))", "series": ["Adatoms on bare Ge(100), with buckled dimers (p(2×2)), in which the adatom changes", "S adatoms on bare faces of compounds and semiconductors, in which the substrate changes"], "substrate": "The cell has Ge₅₆H₁₆ and one adatom, in 11.31 × 11.31 Å at 90°, and is 25.2 Å high. The slab was cut from the bulk crystal, with 7 atomic layers and an H-capped back. The lowest 2 layers and their H are held. Its lattice constants are r²SCAN+rVV10's. The p(2×2) buckling stands in for the real face's closely related c(4×2). The clean slab was relaxed in each semilocal method, also from one random shake, after which it distorted by up to 0.13 Å in PBEsol (which lowers the cell by 0.02 eV). Each method keeps its own lowest structure, and the others' began from r²SCAN+rVV10's.", "method": {"r²SCAN+rVV10": "Plane-wave PAW in the DFT code, with a cutoff of 510 eV (the middle of a smooth one), 2 × 2 k-points shifted off Γ, Gaussian smearing of 0.01 eV extrapolated to zero, and a dipole correction. Spin is collinear, with a free moment. Each site and saddle is converged to 0.03 eV/Å on DFT's own forces, and each saddle's DFT curvature along its path is negative or nearly zero, unless a doubt says otherwise. Forces had an SCF tolerance of 1e-6 eV an atom, which is looser than the default. Each energy had the default, and the program's search for lower electronic states.", "rev-vdW-DF2": "Converged in the same way in the same cell, with a cutoff of 510 eV. r²SCAN+rVV10's points didn't give its barriers, so it had a search of its own, from those paths.", "PBEsol": "Converged in the same way in the same cell, with a cutoff of 510 eV. r²SCAN+rVV10's points didn't give its barriers, so it had a search of its own, from those paths.", "HSE06+D3(BJ)": "Single points on r²SCAN+rVV10's structures, at 510 eV, with the search for lower electronic states. D3 has its published weights, under which its coefficients can jump along a path, so the barriers are HSE06's without it. Only each route's highest saddle was repeated.", "search": "The learned potential PET-MAD-S v1.6.0, corrected to this case's 530 r²SCAN+rVV10 points, proposed the structures. From 19 unlike places it found 37 sites and traced 204 paths between sites. Exchange with the surface's atoms isn't covered. Every energy here is DFT's, but which sites a saddle joins, and the stability of each point in other directions, rest on that corrected potential. Routes that stop at a minimum beneath the surface weren't sought.", "left_out": "The energies have no zero-point or thermal part, and no spin–orbit coupling. The cell is neutral, and the surface has no defects but those named."}, "known_errors": ["Against 87 measured barriers on flat faces, mostly of metals, r²SCAN+rVV10's median error is 26% (0.08 eV), more often too high than too low, which misses our mark of 20%. Between cases that share an adatom or a substrate and differ by over 0.1 eV, it has the right order in 169 of 186 pairs, with a mean error of 47% of the mean difference. The measurements have errors too, and those of different laboratories sometimes differ severalfold. Only 9 of them aren't on metals (Ge(001), Si(001), TiO2(110), graphene), and there the median error is 31% (0.09 eV), or 26% in PBEsol.", "Against 26 measured adsorption energies of metal atoms, nearly all on metals, r²SCAN+rVV10's median error is 26% (0.53 eV; always guessing the measured median gives 15%), and it binds too strongly in 21. That misses our mark of 10%.", "A harder search from other starts, begun on another potential, was made for 19 random cases of this sort (4 slower ones, on the less symmetric faces above all, had not ended, and may do worse). It changed 1 of 18 barriers by over 0.03 eV (+0.12 eV), and 3 more had a value in only one of the searches. Rearranged structures are only met by chance, and it met one over 0.1 eV below the usual search's lowest in 4 of those cases. In one its lowest site was 0.1 eV (3%) lower.", "Thicker or wider slabs of this sort weren't tried with an adatom."], "meanings": "An adsorption energy is from the clean slab and the free atom, and is negative where the atom binds. A barrier for hopping is the highest saddle on the lowest route that was found from the adatom's lowest site to a copy of it, less that site's energy. A structure counts as rearranged, and not as a site, if an atom of the slab has left its place, or if the adatom lies over 2 Å below where it would touch the slab from above (by covalent radii).", "doubts": ["Some of these results are doubtful; see the notes after them."], "energies_eV": {"adsorption energy": {"r²SCAN+rVV10": -4.082, "rev-vdW-DF2": -4.018, "PBEsol": -4.292, "HSE06+D3(BJ)": -4.014}}, "not_found": ["rev-vdW-DF2 has no barrier for hopping in the easiest direction, as its search ended with no route whose site and highest saddle it had both matched to converged ones.", "PBEsol has no barrier for hopping in the easiest direction, as its search ended with no route whose site and highest saddle it had both matched to converged ones."], "agreement_between_methods": ["The barrier for hopping spans 0.028 eV among these 2 methods, or 3% of their mean size.", "The adsorption energy spans 0.278 eV among these 4 methods, or 7% of their mean size.", "They agree on the sign of each energy that more than one of them gives."], "rates_per_second": {"about": "At 25, 100, 250 and 400 °C, for crossing one copy of that saddle from the site that its barrier counts from, by transition-state theory with no tunnelling or recrossing. Every method takes r²SCAN+rVV10's prefactors, which treat the adatom alone, on a held slab, as a quantum harmonic oscillator. The prefactors haven't been checked against measurements, and an error of 0.1 eV in a barrier changes a rate 49-fold at 25 °C and 5.6-fold at 400 °C.", "hopping, in any other direction": {"prefactor": "1.3e13, 1.3e13, 1.2e13, 1.2e13 (assumed to be that for hopping in the easiest direction, so these rates may be tenfold off or more)", "r²SCAN+rVV10": "1.4e-9, 3.6e-5, 3.8e0, 2.3e3", "HSE06": "1.3e-11, 8.6e-7, 2.7e-1, 2.9e2", "fastest_over_slowest": "1.1e2, 42, 14, 7.9"}}, "sites_and_saddles_in_r²SCAN+rVV10": {"lowest site": {"nearest_neighbours_A": "1 Ge at 2.25, 1 Ge at 2.30", "height_over_the_clean_slab's_outermost_atom_A": 1.28, "most_displaced_atom_of_the_slab": "Ge, by 0.72 Å", "adatom's_Bader_charge_e": -0.73, "adatom's_Hirshfeld_moment_muB": 0.0, "highest_filled_and_lowest_empty_level_at_the_sampled_k_points_from_the_vacuum_eV": {"r²SCAN+rVV10": [-5.23, -4.66], "HSE06+D3(BJ)": [-5.36, -4.44]}, "atoms_around_the_adatom_A": "S 0.00 0.00 0.00; Ge -0.81 0.80 -1.94; Ge 0.92 -0.92 -1.90; Ge 2.85 0.23 -2.88; Ge -0.23 -2.85 -2.88; Ge 0.04 2.87 -2.92; Ge -2.87 -0.04 -2.92"}, "saddle of the hop in another direction": {"energy_over_the_lowest_site_eV": 1.299, "nearest_neighbours_A": "1 Ge at 2.13", "height_over_the_clean_slab's_outermost_atom_A": 0.75, "most_displaced_atom_of_the_slab": "Ge, by 0.99 Å, with its neighbours 1 S at 2.13, 2 Ge at 2.43 Å", "adatom's_Bader_charge_e": -0.78, "adatom's_Hirshfeld_moment_muB": 0.0, "highest_filled_and_lowest_empty_level_at_the_sampled_k_points_from_the_vacuum_eV": {"r²SCAN+rVV10": [-5.23, -4.78], "HSE06+D3(BJ)": [-5.36, -4.55]}, "adatom's_rough_share_of_the_motion_along_the_path": 0.39, "atoms_around_the_adatom_A": "S 0.00 0.00 0.00; Ge 1.23 -1.23 -1.22; Ge -1.88 1.88 -1.43; Ge -0.03 -2.89 -2.49; Ge 2.89 0.03 -2.48; Ge -2.98 -0.05 -2.39; Ge 0.05 2.98 -2.39"}, "other site 1": {"energy_over_the_lowest_site_eV": 0.07, "nearest_neighbours_A": "1 Ge at 2.17, 1 Ge at 2.35", "height_over_the_clean_slab's_outermost_atom_A": 1.05, "most_displaced_atom_of_the_slab": "Ge, by 0.62 Å", "adatom's_Bader_charge_e": -0.79, "adatom's_Hirshfeld_moment_muB": 0.0, "highest_filled_and_lowest_empty_level_at_the_sampled_k_points_from_the_vacuum_eV": {"r²SCAN+rVV10": [-5.15, -4.62]}, "atoms_around_the_adatom_A": "S 0.00 0.00 0.00; Ge 0.97 -0.97 -1.69; Ge -1.50 1.50 -1.00; Ge -2.79 0.11 -2.66; Ge -0.11 2.79 -2.66; Ge -0.27 -2.83 -2.67; Ge 2.83 0.27 -2.67"}, "other site 2": {"energy_over_the_lowest_site_eV": 0.101, "nearest_neighbours_A": "2 Ge at 2.27", "height_over_the_clean_slab's_outermost_atom_A": 1.28, "most_displaced_atom_of_the_slab": "Ge, by 1.00 Å, with its neighbours 1 Ge at 2.50, 1 Ge at 2.51, 1 Ge at 2.53 Å", "adatom's_Bader_charge_e": -0.73, "adatom's_Hirshfeld_moment_muB": 0.0, "highest_filled_and_lowest_empty_level_at_the_sampled_k_points_from_the_vacuum_eV": {"r²SCAN+rVV10": [-5.24, -4.53]}, "atoms_around_the_adatom_A": "S 0.00 0.00 0.00; Ge 0.89 -0.84 -1.91; Ge -0.91 0.81 -1.91; Ge 0.08 2.79 -2.93; Ge -0.09 -2.84 -2.92; Ge 2.89 0.17 -2.89; Ge -2.92 -0.22 -2.88"}}, "in_the_other_searches": {"rev-vdW-DF2": {"lowest site": {"nearest_neighbours_A": "1 Ge at 2.20, 1 Ge at 2.37", "size_of_the_adatom's_moment_muB": 0.0}}, "PBEsol": {"lowest site": {"nearest_neighbours_A": "1 Ge at 2.25, 1 Ge at 2.30", "size_of_the_adatom's_moment_muB": 0.0}}}, "clean_surface": {"band_edges_on_a_Γ_centred_2x2_mesh_from_the_vacuum_eV": {"r²SCAN+rVV10": [-4.95, -4.65], "HSE06+D3(BJ)": [-5.05, -4.41]}, "the_same_at_the_k_points_of_the_adatom's_runs,_which_can_miss_the_edges": {"r²SCAN+rVV10": [-5.0, -4.58], "HSE06+D3(BJ)": [-5.1, -4.34]}}, "free_atom": {"moment_muB": {"r²SCAN+rVV10": 2.0, "rev-vdW-DF2": 2.0, "PBEsol": 2.0, "HSE06+D3(BJ)": 2.0}}, "notes_on_the_results": {"doubts": ["The search in r²SCAN+rVV10 ended with a site or path that DFT hadn't converged and that might change a barrier.", "The search in r²SCAN+rVV10, rev-vdW-DF2 and PBEsol stopped at its limit of paths or time, with rival routes untraced, so a barrier may be too high, and the direction that is called the easiest is only the easiest that was found.", "In r²SCAN+rVV10 the routes are those of an earlier round of the search. The last round's corrected potential lost one of them, or put its site or top at a point that DFT hadn't converged, within 0.1 eV.", "At the saddle of the hop in the easiest direction an atom far from the adatom has moved by 1.0 Å, so its energy probably depends on the cell's size."]}, "run_times": ["r²SCAN+rVV10 relaxation of a clean slab (72 atoms): 146 s on 16 vCPUs (AMD EPYC).", "search for sites and paths on the learned potential PET-MAD-S v1.6.0 (73 atoms): 1,796 s on 8 vCPUs (AMD EPYC).", "r²SCAN+rVV10 single points that steer the search in the DFT code, 119 runs (73 atoms): 12 to 38 s each on one H100.", "search for sites and paths on the learned potential PET-MAD-S v1.6.0, corrected to the DFT points so far, 20 runs (73 atoms): 1,711 to 12,946 s each on 16 vCPUs (AMD EPYC, Intel Xeon).", "r²SCAN+rVV10 points that settle a minimum, and its search for lower states, in the DFT code, 12 runs (73 atoms): 28 to 76 s each on one H100.", "r²SCAN+rVV10 points that settle a saddle, and its search for lower states, in the DFT code, 32 runs (73 atoms): 35 to 160 s each on one H100.", "r²SCAN+rVV10 single point of a clean slab, with the search for lower states, in the DFT code (72 atoms): 133 s on 16 vCPUs (AMD EPYC).", "r²SCAN+rVV10 states of a free atom in the DFT code (1 atoms): 369 s on 8 vCPUs (AMD EPYC).", "r²SCAN+rVV10 single point of a clean slab, for its band edges, in the DFT code (72 atoms): 8 s on one H100.", "r²SCAN+rVV10 single points for the adatom's vibrations in the DFT code, 2 runs (73 atoms): 17 to 18 s each on one H100.", "rev-vdW-DF2 relaxation of a clean slab, 2 runs (72 atoms): 37 to 147 s each on 16 vCPUs (AMD EPYC).", "rev-vdW-DF2 single point of a clean slab, with the search for lower states, in the DFT code (72 atoms): 95 s on 16 vCPUs (AMD EPYC).", "rev-vdW-DF2 states of a free atom in the DFT code (1 atoms): 233 s on 8 vCPUs (AMD EPYC 9755).", "rev-vdW-DF2 points that settle a minimum, and its search for lower states, in the DFT code, 3 runs (73 atoms): 32 to 47 s each on one H100.", "rev-vdW-DF2 points that settle a saddle, and its search for lower states, in the DFT code, 4 runs (73 atoms): 37 to 61 s each on one H100.", "rev-vdW-DF2 single points that steer the search in the DFT code, 12 runs (73 atoms): 17 to 30 s each on one H100.", "PBEsol relaxation of a clean slab, 2 runs (72 atoms): 24 to 127 s each on 16 vCPUs (AMD EPYC).", "PBEsol single point of a clean slab, with the search for lower states, in the DFT code (72 atoms): 81 s on 16 vCPUs (AMD EPYC).", "PBEsol states of a free atom in the DFT code (1 atoms): 117 s on 8 vCPUs (AMD EPYC).", "PBEsol points that settle a minimum, and its search for lower states, in the DFT code, 3 runs (73 atoms): 29 to 33 s each on one H100.", "PBEsol points that settle a saddle, and its search for lower states, in the DFT code, 4 runs (73 atoms): 48 to 53 s each on one H100.", "PBEsol single points that steer the search in the DFT code, 12 runs (73 atoms): 14 to 25 s each on one H100.", "HSE06+D3(BJ) single point of a clean slab, with the search for lower states, in the DFT code (72 atoms): 41 s on one H200.", "HSE06+D3(BJ) states of a free atom in the DFT code (1 atoms): 164 s on 8 vCPUs (AMD EPYC).", "HSE06+D3(BJ) single point of a clean slab, for its band edges, in the DFT code (72 atoms): 12 s on one H200.", "HSE06+D3(BJ) single points, with the search for lower states, in the DFT code (73 atoms): 92 s on one H100."]}